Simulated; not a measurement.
{"formula": "Ti2RuS4", "space_group": "C2/m", "property": "plasma frequency and Fermi velocity", "method": {"name": "r²SCAN", "program": "The DFT code and BoltzTraP2 26.3.1", "known_error": "In our tests on 28 metals, its plasma frequencies missed the measured ones by 13% in the median and were mostly too high, most of all in the magnets Fe and FeSn, at 1.7 and 2.6 times the measured."}, "notes": ["BoltzTraP2 interpolated the bands from 520 irreducible k-points. The sums over the Fermi surface are at 300 K, without spin–orbit coupling. The plasma frequency is Drude's, unscreened. All electrons are taken to have one mean free path λ, which isn't calculated. Correlations that make electrons heavier are left out."], "values": {"plasma_frequency_eV": 2.78, "rms_fermi_velocity_1e5_m_per_s": 2.99, "resistivity_times_mean_free_path_1e-16_ohm_m2": 20.7, "lowest_plasma_frequency_eV": 2.26, "highest_plasma_frequency_eV": 3.04, "resistivity_times_mean_free_path_along_best_axis_1e-16_ohm_m2": 18.0, "resistivity_times_mean_free_path_along_worst_axis_1e-16_ohm_m2": 29.6}, "structure": {"cell": {"a": 12.64, "b": 3.449, "c": 5.873, "beta": 117.05}, "sites": [["Ti", "4i", 0.2565, 0, 0.2684], ["Ru", "2a", 0, 0, 0], ["S", "4i", 0.1173, 0, 0.4519], ["S", "4i", 0.3764, 0, 0.0382]], "relaxed_in": "r²SCAN", "starting_structure": "a calculated one from the Open Quantum Materials Database"}, "ground_state": {"method": "r²SCAN", "program": "dft", "energy_above_hull_meV_per_atom": 38, "magnetic_order": "none"}, "notes_on_the_results": {"notes": ["The plasma frequency is 3.04 eV along b, 2.97 at 12° from a and 2.26 at 12° from the normal to the ab plane, with a root mean square of 2.78. On their own k-mesh, these sums have 0.54 states per eV and atom at the Fermi level.", "The resistivity times λ is 29.6 × 10⁻¹⁶ Ω m² at 8° from the normal to the ab plane and 18.0 across that direction, with a harmonic mean of 20.7."]}, "run_times": {"this_property": ["r²SCAN single point with band energies, 3 runs (7 atoms, 384 k-points): from 5 s (bands at 176 k-points) to 10 s (bands at 320 k-points) on 16 vCPUs (AMD EPYC), summing to 24 s.", "BoltzTraP2, band interpolation and Boltzmann transport, 2 runs (7 atoms, 3 bands): 3 s (176 irreducible k-points) and 3 s (520 irreducible k-points) on 4 vCPUs (AMD EPYC).", "Together these used 6.8 vCPU-minutes."]}}